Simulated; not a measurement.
{"formula": "CuScGeSe3", "space_group": "Cmcm", "property": "band gap under pressure", "method": {"name": "r²SCAN, from cells of slightly less and more volume with the shape and atoms relaxed, at 0 K", "program": "dft", "known_error": "In our tests of r²SCAN on nine mostly stiff crystals without moments, the gap's dE/d ln V was on average 1.0 eV from the measured one and its dE/dP 7 meV per GPa, though a soft crystal's error per GPa can be many times that."}, "notes": ["The remaining notes are on the crystal's structure and ground state.", "r²SCAN puts Cu's and Ag's filled d levels too high, so such a compound's gap is typically 0.6 to 1.1 eV too narrow, and can close."], "caution": "Some of these results are doubtful; see the notes after them.", "structure": {"cell": {"a": 3.781, "b": 13.653, "c": 10.18}, "sites": [["Cu", "4c", 0, 0.4621, 0.25], ["Sc", "4a", 0, 0, 0], ["Ge", "4c", 0, 0.8138, 0.25], ["Se", "4c", 0, 0.0737, 0.25], ["Se", "8f", 0, 0.361, 0.0542]], "relaxed_in": "r²SCAN", "starting_structure": "a calculated one from the Open Quantum Materials Database"}, "values": {"gap_slope_with_pressure_meV_per_GPa": null, "gap_slope_with_log_volume_eV": 2.52, "least_direct_gap_slope_with_log_volume_eV": -1.63, "hydrostatic_bulk_modulus_GPa": null}, "ground_state": {"method": "r²SCAN", "program": "dft", "energy_above_hull_meV_per_atom": 140, "band_gap_eV": 0.21, "magnetic_order": "none"}, "notes_on_the_results": {"notes": ["With 1% less and more volume (steps of 0.01 in ln V), and the shape and atoms relaxed, the pressure changes by +0.20 and −0.16 GPa, which is a bulk modulus of 17.9 GPa. Each 1% of volume changes a by 0.05%, b by 0.79% and c by 0.16%. Since layers, chains and molecules are too easily squeezed without dispersion forces, that modulus can't be trusted, and nor can a slope per GPa, so neither counts as a result.", "The r²SCAN gap changes by −24 meV when squeezed and by +26 meV when stretched, so dE/d ln V is 2.52 eV and dE/dP is −140.5 meV per GPa.", "The least direct gap changes by +18 meV when squeezed and by −15 meV when stretched, so its dE/d ln V is −1.63 eV and its dE/dP is 91.1 meV per GPa.", "A small strain leads to a lower energy, so the structure may be unstable, and these results are for it with its symmetry kept.", "The remaining notes are on the crystal's structure and ground state.", "The crystal's relaxation moved far from the starting structure."]}, "run_times": {"this_property": ["r²SCAN relaxation in a fixed cell, 6 runs (12 atoms, 160 k-points): from 8 s (1 step) to 18 s (6 steps) on 16 vCPUs (AMD EPYC), summing to 72 s.", "r²SCAN single point with band energies, 3 runs (12 atoms, 96 k-points): from 8 s (bands at 102 k-points) to 15 s (bands at 101 k-points) on 16 vCPUs (AMD EPYC), summing to 32 s.", "Together these used 28 vCPU-minutes."]}}